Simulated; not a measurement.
{"title": "SiH₂CH₃* + H* → SiH₂* + CH₄(g), at two neighbouring atoms of a step's edge (Si–SiH₂CH₃ and Si–H) on otherwise H-covered Si(001)-2×1 with unrebonded SB steps", "sort": "elimination from an adsorbed fragment", "process": "epitaxy on Si from the vapour, or its doping, pretreatment or contamination", "equation": "SiH₂CH₃* + H* → SiH₂* + CH₄(g)", "surface": "H-covered Si(001)-2×1 with unrebonded SB steps: a strip of the top layer, three dimers long, that repeats every eight surface spacings. The steps cross its dimer rows, and each atom of their edges keeps a dangling bond. Each dangling bond bears H, except at the reacting site. The site is two neighbouring atoms of a step's edge (Si and Si), of which the first bears SiH₂CH₃ and the second H. In the equation, * marks a group on the surface.", "series": [{"series": "elimination from an adsorbed fragment, as the face changes (reaction: SiH₂CH₃* + H* → SiH₂* + CH₄(g); crystal: Si; cover of the other sites: H)", "what_changes": "the face", "here": "(001)-2×1 with unrebonded SB steps, at two neighbouring atoms of a step's edge (Si–SiH₂CH₃ and Si–H)"}, {"series": "elimination from an adsorbed fragment, as the reaction changes (crystal: Si; face: (001)-2×1 with unrebonded SB steps; cover of the other sites: H; site: two neighbouring atoms of a step's edge)", "what_changes": "the reaction", "here": "SiH₂CH₃* + H* → SiH₂* + CH₄(g), at two neighbouring atoms of a step's edge (Si–SiH₂CH₃ and Si–H)"}], "method": {"slab": "The slab has 7 atomic layers, and was built at the bulk's r²SCAN+rVV10 lattice constants. Its lowest two layers are held, as is the underside's ending of H. The top's reconstruction and cover were chosen, and weren't tested against others. For this record DFT relaxed all but the 128 held atoms of the slab's 310 (Si₂₀₅CH₁₀₄), in a periodic cell of 15.37 by 30.75 Å at 90° (4.73 nm²) that is 25 Å high.", "dft": "Plane-wave PAW DFT in our DFT code, with a cutoff of 510 eV (around which the plane waves fade out), the single k-point (0.25, 0.25), Gaussian smearing of 0.02 eV and a dipole correction. Each gas is one molecule in a box, at the same cutoff. Structures were converged on r²SCAN+rVV10's own forces, to 0.03 eV/Å unless a doubt says otherwise, by our optimiser, in which a learned potential only chooses the next point. Each energy is then a single point with a search for lower electronic states, magnetic ones included. The values in HSE06-D3(BJ), rev-vdW-DF2 and RPBE are such single points on r²SCAN+rVV10's structures, and not those methods' own minima or saddles. RPBE has no dispersion term, so can put a state that dispersion binds, as it does a large adsorbed molecule, far too high.", "search": "Paths were searched with the potential PET-MAD (PET-MAD-S 1.6, learned from r²SCAN without spin), with D3(BJ) added. From 2 choices of reacting atoms it relaxed 97 poses with the bonds half made, tried to climb from 11 of them to saddles, and drove the bonds from 10 other starts, and found 8 paths, repeats included. The choices were of these sorts: the group's CH₃ leaves with the other site's H; the group's CH₃ leaves with the other site's H, and its Si atom bonds to that site. 3 of the lowest paths were then tried in DFT. The record gives one that runs downhill from the gas if there is one, and otherwise the lowest, preferring those without side reactions. Each saddle has a negative curvature in DFT, and was followed down on both sides. A lower path, or another reaction altogether, may exist.", "clusters": "A value “on a cluster” is the slab's in HSE06-D3(BJ), plus the named method's less HSE06-D3(BJ)'s on CH26Si12, which is cut from each structure around the reacting atoms, with H on its 16 cut bonds. A gas is its own cluster. Those runs are our DFT code's, all-electron and scalar-relativistic, with the functionals in x2c-TZVPPall with added diffuse functions, and with no counterpoise correction. Whatever the cluster leaves out, such as most of a molecule's binding by dispersion, stays the hybrid's. As a test of the cut, the change from r²SCAN+rVV10 to HSE06-D3(BJ) in the barrier differs by 0.04 eV between cluster and slab, or 1% of that value.", "zero_point_terms": "They are harmonic, from the vibrations of 14 atoms at and around the reacting bonds, with all the others held. Each is for r²SCAN+rVV10's own states, and needn't suit a method whose value is between others."}, "known_errors": ["This sort of step hasn't been checked against measurements. Where 17 of our saddles' energies from the gas were set against experiments, mostly for small molecules on silicon and metals, r²SCAN+rVV10 was off by 0.38 eV on average (70% of their mean size), and too low in 16. On the same structures the error was 0.30 eV (55%) in rev-vdW-DF2, 0.28 eV (51%) in RPBE.", "In 94 random steps of this kind, a second search with two to four times the tries found a path more than 0.1 eV lower, or one with no barrier, in 6, where barriers averaged 1.0 eV. Six slower ones hadn't ended, and neither search can find a mechanism that wasn't among its routes.", "On our structures, mostly of non-metals, VASP's single points repeated 133 of r²SCAN+rVV10's barriers to 0.008 eV on average (1% of their mean size), and 159 reaction energies to 0.012 eV (1%). A finer k-mesh moved such values by under 0.01 eV on average (under 1%), and by 0.17 eV at most.", "Energies are electronic ones, extrapolated to no smearing, with no zero-point, thermal or entropy terms and no spin–orbit coupling. They hold for this slab and coverage, and the slab's size wasn't varied for this case."], "doubts": ["Some of these results are doubtful; see the notes after them."], "reacting_bonds": {"site_and_mechanism": "the group's CH₃ leaves with the other site's H", "bonds_to_form": ["C305–H303"], "bonds_to_break": ["Si304–C305", "Si28–H303"]}, "outcome": "One saddle was found on the path.", "values": [{"quantity": "barrier", "definition": "The energy of the saddle less that of the surface before the step. The path itself starts 0.03 eV above the latter, and no barrier between those two was calculated.", "eV": {"r²SCAN+rVV10": 2.93, "HSE06-D3(BJ)": 2.85, "rev-vdW-DF2": 2.78, "RPBE": 2.87, "ωB97M-V on a cluster": 3.09}, "agreement": "The slab's 3 methods with dispersion span 0.15 eV, or 5% of r²SCAN+rVV10's value.", "zero_point_term_to_add_eV": {"r²SCAN+rVV10": -0.07}}, {"quantity": "reverse barrier", "definition": "The energy of the saddle less that of the path's end.", "eV": {"r²SCAN+rVV10": 0.85, "HSE06-D3(BJ)": 0.78, "rev-vdW-DF2": 0.75, "RPBE": 1.07, "ωB97M-V on a cluster": null}, "agreement": "The slab's 3 methods with dispersion span 0.10 eV, or 12% of r²SCAN+rVV10's value.", "zero_point_term_to_add_eV": {"r²SCAN+rVV10": -0.05}}, {"quantity": "reaction energy", "definition": "The energy of the products apart less that of the surface before the step. It's negative where the step releases energy. The surface after was relaxed from this path's end, and may not be in its lowest form.", "eV": {"r²SCAN+rVV10": 2.18, "HSE06-D3(BJ)": 2.2, "rev-vdW-DF2": 2.13, "RPBE": 1.73, "ωB97M-V on a cluster": null}, "agreement": "The slab's 3 methods with dispersion agree on the sign, and span 0.07 eV, or 3% of r²SCAN+rVV10's value. RPBE, without dispersion, has the same sign as r²SCAN+rVV10.", "zero_point_term_to_add_eV": {"r²SCAN+rVV10": -0.04}}, {"quantity": "reaction energy to the lowest product found", "definition": "The same equation's energy, to the lowest product of a separate search over sites and conformers, which a learned potential proposed and DFT relaxed. No path to that product was calculated. This case's series take this value. Its route or site, before it relaxed: the group's CH₃ leaves with the other site's H. In it Si28 is bonded to Si59, Si4, Si304 and Si60; Si304 is bonded to H310, H309, Si28 and Si27.", "eV": {"r²SCAN+rVV10": 0.94, "HSE06-D3(BJ)": 0.94, "rev-vdW-DF2": 0.85, "RPBE": 0.47}, "agreement": "The slab's 3 methods with dispersion agree on the sign, and span 0.09 eV, or 10% of r²SCAN+rVV10's value. RPBE, without dispersion, has the same sign as r²SCAN+rVV10."}, {"quantity": "reaction energy before anything leaves", "definition": "The energy of the path's end less that of the surface before the step.", "eV": {"r²SCAN+rVV10": 2.08, "HSE06-D3(BJ)": 2.07, "rev-vdW-DF2": 2.03, "RPBE": 1.8, "ωB97M-V on a cluster": null}, "agreement": "The slab's 3 methods with dispersion agree on the sign, and span 0.05 eV, or 2% of r²SCAN+rVV10's value. RPBE, without dispersion, has the same sign as r²SCAN+rVV10.", "zero_point_term_to_add_eV": {"r²SCAN+rVV10": -0.02}}, {"quantity": "desorption energy of what leaves", "definition": "The energy of the products apart less that of the path's end. It includes the surface's relaxation afterwards, and no barrier to it was searched for.", "eV": {"r²SCAN+rVV10": 0.1, "HSE06-D3(BJ)": 0.13, "rev-vdW-DF2": 0.1, "RPBE": -0.07, "ωB97M-V on a cluster": null}, "agreement": "The slab's 3 methods with dispersion agree on the sign, and span 0.03 eV. RPBE, without dispersion, has the opposite sign to r²SCAN+rVV10.", "zero_point_term_to_add_eV": {"r²SCAN+rVV10": -0.02}}], "rate_constants": {"about": "log₁₀ of rates in s⁻¹ over one saddle at one site, by harmonic transition-state theory. Each takes its method's energies, and r²SCAN+rVV10's quantum vibrations of the atoms that the zero-point terms cover, with those under 50 cm⁻¹ raised to that. The spread is that of the methods with dispersion. It isn't the whole error, since tunnelling, other paths, anharmonic motion and the other atoms' entropy are left out. None is given where a barrier is too low for the theory, or from a molecule that the method binds by under 3kT. They haven't been checked against measurements, and aren't rates of growth or etching.", "tables": [{"of": "From the surface before the step over the saddle.", "rates": [{"celsius": 400, "log10_per_second": {"r²SCAN+rVV10": -8.9, "HSE06-D3(BJ)": -8.3, "rev-vdW-DF2": -7.7, "RPBE": -8.4, "ωB97M-V on a cluster": -10.1}, "spread_in_decades": 2.4}, {"celsius": 600, "log10_per_second": {"r²SCAN+rVV10": -3.9, "HSE06-D3(BJ)": -3.5, "rev-vdW-DF2": -3.1, "RPBE": -3.6, "ωB97M-V on a cluster": -4.8}, "spread_in_decades": 1.7}, {"celsius": 800, "log10_per_second": {"r²SCAN+rVV10": -0.8, "HSE06-D3(BJ)": -0.4, "rev-vdW-DF2": -0.1, "RPBE": -0.5, "ωB97M-V on a cluster": -1.6}, "spread_in_decades": 1.5}, {"celsius": 1000, "log10_per_second": {"r²SCAN+rVV10": 1.3, "HSE06-D3(BJ)": 1.6, "rev-vdW-DF2": 1.9, "RPBE": 1.6, "ωB97M-V on a cluster": 0.7}, "spread_in_decades": 1.2}]}]}, "notes": ["ωB97M-V on a cluster gave no energy for the path's end and the surface after the step. A closed shell or a doublet on the cluster can't stand for the slab's spin."], "states": {"about": "All of these are r²SCAN+rVV10's, unless a key names another method. An atom's number is its place in the cell, and a bonded neighbour is any atom within about 1.3 times the sum of the covalent radii, which at a saddle can be a mere contact. Energies count from the surface before the step, with any arriving gas far away. An imaginary wavenumber is from DFT's curvature along a direction that the optimiser's model gave, so its size is a lower limit. Stiff vibrations are the harmonic ones above 1300 cm⁻¹, of the atoms around the reacting bonds alone. Bader's charges are left out where their basins were doubtful, and on a slab with covalent bonds between like atoms, where their signs can mislead. Löwdin's are on another scale, and are too positive by the electrons that their orbitals miss, as their mean shows. Atoms' moments are Hirshfeld's. A slab's gap and edges are those of the whole thin slab at its k-points, surface states and underside included, so they aren't the material's own. Those points omit Γ, so they can overstate even the slab's gap, and serve only to compare states. Where a molecule has no bound empty level, its LUMO is a state of its box. The dipole is the whole cell's, and is positive where its positive end is on top.", "in_order": [{"state": "the surface before the step", "is": "a minimum", "energy_eV": 0.0, "lengths_Å": {"C305–H303": 5.33, "Si304–C305": 1.87, "Si28–H303": 1.5}, "bonded_neighbours_Å": {"Si28": "H303 1.50, Si59 2.34, Si4 2.36, Si60 2.37", "H303": "Si28 1.50", "Si304": "H309 1.48, H310 1.49, C305 1.87, Si27 2.35", "C305": "H308 1.09, H306 1.09, H307 1.09, Si304 1.87"}, "loewdin_charges_e": {"Si28": 0.13, "H303": -0.05, "Si304": 0.6, "C305": -0.74, "mean of all atoms": 0.04}, "gap_eV": {"r²SCAN+rVV10": 1.97, "HSE06-D3(BJ)": 2.43}, "band_edges_from_the_vacuum_eV": {"r²SCAN+rVV10": {"highest_filled": -5.37, "lowest_empty": -3.39}, "HSE06-D3(BJ)": {"highest_filled": -5.62, "lowest_empty": -3.19}}, "dipole_e_Å": 0.51}, {"state": "the path's start", "is": "a minimum", "energy_eV": 0.03, "lengths_Å": {"C305–H303": 5.61, "Si304–C305": 1.87, "Si28–H303": 1.5}}, {"state": "the saddle", "is": "a saddle", "energy_eV": 2.93, "lengths_Å": {"C305–H303": 1.26, "Si304–C305": 2.11, "Si28–H303": 2.15}, "angles_deg": {"Si304–C305–H303": 67, "Si28–H303–C305": 162}, "imaginary_wavenumber_per_cm": 625, "bonded_neighbours_Å": {"Si28": "Si59 2.34, Si4 2.36, Si60 2.39", "H303": "C305 1.26", "Si304": "H310 1.47, H309 1.49, C305 2.11, Si27 2.35", "C305": "H307 1.09, H308 1.10, H306 1.10, H303 1.26, Si304 2.11"}, "loewdin_charges_e": {"Si28": -0.27, "H303": 0.21, "Si304": 0.64, "C305": -0.68, "mean of all atoms": 0.04}, "gap_eV": {"r²SCAN+rVV10": 1.61, "HSE06-D3(BJ)": 2.02}, "dipole_e_Å": 0.94}, {"state": "the path's end", "is": "a minimum", "energy_eV": 2.08, "lengths_Å": {"C305–H303": 1.09, "Si304–C305": 4.1, "Si28–H303": 3.49}, "bonded_neighbours_Å": {"Si28": "Si59 2.33, Si4 2.34, Si60 2.35", "H303": "C305 1.09", "Si304": "H310 1.49, H309 1.49, Si27 2.32, Si23 2.86", "C305": "H308 1.09, H307 1.09, H303 1.09, H306 1.09"}, "loewdin_charges_e": {"Si28": 0.0, "H303": 0.19, "Si304": 0.27, "C305": -0.64, "mean of all atoms": 0.04}, "moments_muB": {"cell": 0.0, "Si28": -0.56, "Si304": 0.42}, "gap_eV": {"r²SCAN+rVV10": 0.88, "HSE06-D3(BJ)": 1.2}, "dipole_e_Å": 0.44, "other_bonds_since_the_reactants": "Si23–Si304 formed"}, {"state": "the surface after the step", "is": "a minimum", "stiff_vibrations_per_cm": [2160, 2161, 2185], "bonded_neighbours_Å": {"Si28": "Si59 2.32, Si4 2.34, Si60 2.35", "Si304": "H309 1.49, H310 1.49, Si27 2.32, Si23 2.87"}, "loewdin_charges_e": {"Si28": 0.01, "Si304": 0.27, "mean of all atoms": 0.04}, "moments_muB": {"cell": 0.0, "Si28": -0.56, "Si304": 0.42}, "gap_eV": {"r²SCAN+rVV10": 0.9, "HSE06-D3(BJ)": 1.22}, "band_edges_from_the_vacuum_eV": {"r²SCAN+rVV10": {"highest_filled": -4.8, "lowest_empty": -3.9}, "HSE06-D3(BJ)": {"highest_filled": -4.97, "lowest_empty": -3.75}}, "dipole_e_Å": 0.42, "other_bonds_since_the_reactants": "Si23–Si304 formed"}, {"state": "the leaving gas", "is": "a molecule of CH₄", "lengths_Å": {"C305–H303": 1.09}, "bonded_neighbours_Å": {"H303": "C305 1.09", "C305": "H307 1.09, H303 1.09, H308 1.09, H306 1.09"}, "loewdin_charges_e": {"H303": 0.21, "C305": -0.65, "mean of all atoms": 0.04}, "homo_lumo_gap_eV": {"r²SCAN+rVV10": 9.74, "HSE06-D3(BJ)": 10.18}}]}, "structures": {"about": "Positions in Å of the reacting groups and the atoms that hold them, with the vacuum along +z. The slab is periodic in its plane, so two bonded atoms may be printed a cell apart. The minima and saddles are r²SCAN+rVV10's.", "the path's start": "Si4 10.82 15.41 14.99; Si23 7.71 8.81 13.61; Si27 7.72 13.52 13.84; Si28 11.46 13.48 13.79; Si59 9.58 13.35 12.40; Si60 13.44 13.48 12.50; H303 11.47 12.29 14.69; Si304 7.23 12.05 15.60; C305 6.41 12.99 17.00; H306 5.60 13.62 16.63; H307 5.98 12.27 17.70; H308 7.11 13.62 17.53; H309 6.26 11.05 15.09; H310 8.44 11.34 16.10", "the saddle": "Si4 10.87 15.40 14.90; Si23 7.66 8.83 13.57; Si27 7.84 13.54 13.75; Si28 11.43 13.32 13.94; Si59 9.71 13.43 12.35; Si60 13.38 13.46 12.57; H303 10.29 12.71 15.66; Si304 8.50 11.91 15.30; C305 9.75 12.71 16.80; H306 8.82 13.18 17.15; H307 9.99 11.81 17.36; H308 10.49 13.49 17.04; H309 7.50 11.41 16.28; H310 9.41 10.84 14.85", "the path's end": "Si4 10.81 15.39 15.01; Si23 7.69 8.91 13.64; Si27 7.76 13.49 13.75; Si28 11.45 13.54 13.74; Si59 9.61 13.40 12.32; Si60 13.46 13.47 12.51; H303 10.80 12.75 17.08; Si304 7.83 11.48 14.89; C305 10.17 12.86 17.96; H306 9.22 13.31 17.69; H307 9.99 11.87 18.40; H308 10.68 13.49 18.69; H309 6.76 11.35 15.93; H310 9.16 11.24 15.52"}, "notes_on_the_results": {"doubts": ["On this path the group's Si atom doesn't bond to the site that has lost its H. So the path's reaction energy, and any reverse barrier, are those of a form that lies well above the lowest product."]}, "run_times": ["relaxations with the learned potential PET-MAD and D3(BJ) (310 atoms): 149 s on 8 vCPUs (AMD EPYC).", "search for the step's paths with the learned potential PET-MAD and D3(BJ) (310 atoms): 9,115 s on 16 vCPUs (AMD EPYC).", "r²SCAN+rVV10 relaxation in our DFT code, with the learned potential PET-MAD choosing the steps, 3 runs (305 to 310 atoms): 291 to 546 s each on 16 vCPUs (AMD EPYC, Intel Xeon).", "a run of our DFT code that needed more memory, 12 runs (305 to 310 atoms): 109 to 1,124 s each on 16 vCPUs (AMD EPYC, Intel Xeon).", "r²SCAN+rVV10 single point in our DFT code, with a search for lower electronic states, 7 runs (305 to 310 atoms): 202 to 694 s each on 32 vCPUs (AMD EPYC, AMD EPYC 9755, Intel Xeon).", "r²SCAN+rVV10 search for saddles and their ends in our DFT code, with the learned potential PET-MAD choosing the steps (310 atoms): 9,007 s on 16 vCPUs (AMD EPYC).", "r²SCAN+rVV10 relaxation of a molecule in our DFT code, with the learned potential PET-MAD choosing the steps (5 atoms): 26 s on 8 vCPUs (Intel Xeon).", "r²SCAN+rVV10 single point of a molecule in our DFT code, with a search for lower electronic states (5 atoms): 21 s on 8 vCPUs (AMD EPYC).", "rev-vdW-DF2 single point of a molecule in our DFT code, with a search for lower electronic states (5 atoms): 21 s on 8 vCPUs (AMD EPYC).", "RPBE single point of a molecule in our DFT code, with a search for lower electronic states (5 atoms): 12 s on 8 vCPUs (Intel Xeon).", "HSE06-D3(BJ) single point of a molecule in our DFT code, with a search for lower electronic states (5 atoms): 20 s on 8 vCPUs (Intel Xeon).", "rev-vdW-DF2 single point in our DFT code, with a search for lower electronic states, 2 runs (305 to 310 atoms): 205 to 273 s each on 32 vCPUs (AMD EPYC 9755, Intel Xeon).", "RPBE single point in our DFT code, with a search for lower electronic states, 2 runs (305 to 310 atoms): 229 to 247 s each on 16 vCPUs (AMD EPYC, Intel Xeon).", "HSE06-D3(BJ) single point in our DFT code, with a search for lower electronic states (310 atoms): 47 s on one H200.", "rev-vdW-DF2 single points on 3 structures in our DFT code, with a search for lower electronic states (310 atoms): 625 s on 32 vCPUs (AMD EPYC).", "RPBE single points on 3 structures in our DFT code, with a search for lower electronic states (310 atoms): 1,173 s on 16 vCPUs (AMD EPYC).", "HSE06-D3(BJ) single points on 3 structures in our DFT code, with a search for lower electronic states (310 atoms): 138 s on one H200.", "r²SCAN+rVV10 force constants by finite differences in our DFT code, 4 runs (305 to 310 atoms): 3,769 to 13,382 s each on 16 vCPUs (AMD EPYC, Intel Xeon).", "r²SCAN+rVV10 force constants by finite differences in our DFT code (5 atoms): 102 s on 8 vCPUs (AMD EPYC).", "search for the lowest product with the learned potential PET-MAD and D3(BJ) (310 atoms): 940 s on 16 vCPUs (AMD EPYC).", "HSE06-D3(BJ) single point in our DFT code, with a search for lower electronic states (305 atoms): 2,055 s on 32 vCPUs (AMD EPYC 9755).", "a run of our DFT code that needed more memory (305 atoms): 3,070 s on 32 vCPUs (AMD EPYC 9755).", "a run of our DFT code that needed more memory (305 atoms): 1,497 s on 60 vCPUs (AMD EPYC).", "ωB97M-V single point in our DFT code, with a search for lower electronic states (305 atoms): 253 s on one H100.", "single points of a molecule or a capped cluster in HSE06-D3(BJ), ωB97M-V, r²SCAN+rVV10, in a triple-zeta basis, in our DFT code, 3 runs (5 to 39 atoms): 11 to 274 s each on 8 vCPUs (Intel Xeon)."]}